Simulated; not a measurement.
{"formula": "CaTaVIr2", "space_group": "I-4m2", "property": "Mössbauer parameters", "of": {"nucleus": "193Ir"}, "method": {"name": "r²SCAN", "program": "dft", "known_error": "These runs use's own PAW data, which differ from the ground state's."}, "notes": ["Spin–orbit coupling is left out, which can move the gradients at and beside Ta and Ir. In our tests it moved some heavy elements' by next to nothing, and Bi's in Bi₂Se₃ by over half."], "structure": {"cell": {"a": 4.321, "c": 10.387}, "sites": [["Ca", "2a", 0, 0, 0], ["Ta", "2c", 0, 0.5, 0.25], ["V", "2d", 0, 0.5, 0.75], ["Ir", "4e", 0, 0, 0.3748]], "relaxed_in": "r²SCAN", "starting_structure": "a calculated one from the Alexandria database"}, "values": {"sites": {"Ir": {"isomer_shift_mm_per_s": 2.92, "quadrupole_splitting_mm_per_s": -4.02, "Vzz_1e21_V_per_m2": -26.0, "asymmetry": 0.0, "Vzz_axis": "along c (towards a neighbouring Ir)"}}}, "ground_state": {"method": "r²SCAN", "program": "dft", "energy_above_hull_meV_per_atom": 77, "magnetic_order": "none"}, "notes_on_the_results": {"notes": ["The parameters are for atoms at rest. Velocities are for the γ ray of 73 keV. The splitting has the sign of eQVzz, for the ground level's tabulated quadrupole moment Q of +751 mb (Stone, IAEA, INDC(NDS)-0833, 2021).", "By Löwdin's projections in the DFT code, Ir's d orbitals hold 7.93 electrons, and dxy + dx²−y² − (dxz + dyz)/2 − dz² is −0.01, with z along the axis of Vzz. These counts move charge from anions to cations, so they compare only between sites with like neighbours, and to about 0.03 electron. A positive imbalance makes Vzz more positive, but uneven p orbitals, which aren't counted, often outweigh it.", "The isomer shift is against Ir metal, from the density at the nucleus by a straight line that is fitted to the measured shifts of 7 sites. So few sites make the known error itself unsure, and five of them are complex ions, which we calculated in salts of our own choice."]}, "run_times": {"this_property": ["r²SCAN single point with electric field gradients (5 atoms, 4,000 k-points): 39 s on 4 vCPUs (Intel Xeon).", "r²SCAN single point with electric field gradients on a coarser k-mesh as a check (5 atoms, 1,944 k-points): 35 s on 4 vCPUs (Intel Xeon).", "r²SCAN single point (5 atoms, 864 k-points): 20 s on 4 vCPUs (AMD EPYC).", "Together these used 6.3 vCPU-minutes."]}}